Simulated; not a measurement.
{"formula": "U3Pt3Sb4", "space_group": "I-43d", "property": "effective masses", "method": {"name": "r²SCAN without spin–orbit coupling or phonons, as the bare bands' conductivity masses, averaged over each edge's carriers at 300 K", "program": "The DFT code and BoltzTraP2 26.3.1"}, "notes": ["The distance to the next band is the least at one k-point, among the states within 0.1 eV of the edge.", "The masses are averaged over magnetic domains.", "The moments are held in their order, which a real crystal may have lost at 300 K. Another order, even of nearly the same energy, can halve or double a heavy mass.", "In reality an actinide's 5f bands are much changed by spin–orbit coupling and by correlation, which are left out, so the figures for any edge that is made of them are only a rough guide.", "Coordinates of k are in the reciprocal axes of the conventional cell.", "The remaining notes are on the crystal's structure and ground state.", "A partly filled 5f shell has several states in r²SCAN, and a calculation can end in one that is up to 0.1 eV per atom above the lowest, with another gap and another ranking of the magnetic orders.", "The ground state's moments on uranium are the spins alone, without the orbital moments that spin–orbit coupling brings. The real moments on uranium, and their order, may be quite different, or they may vanish.", "r²SCAN can choose the wrong magnetic order, or give one to a crystal that really has none."], "caution": "Some of these results are doubtful; see the notes after them.", "structure": {"cell": {"a": 9.782}, "sites": [["U", "12a", 0.375, 0, 0.25], ["Pt", "12b", 0.875, 0, 0.25], ["Sb", "16c", 0.0866, 0.0866, 0.0866]], "relaxed_in": "r²SCAN", "starting_structure": "a calculated one from the Materials Project"}, "values": {"electron_mass_mₑ": 5.3, "electron_density_of_states_mass_mₑ": 5.3, "effective_density_of_conduction_states_at_300_K_per_cm3": 3.1e+20, "conduction_bottom_at": "near k = (0.26, 0.17, 0)", "distance_to_the_next_conduction_band_of_its_spin_eV": 0.01, "hole_mass_mₑ": 1.2, "hole_density_of_states_mass_mₑ": 1.1, "effective_density_of_valence_states_at_300_K_per_cm3": 2.8e+19, "valence_top_at": "H", "distance_to_the_next_valence_band_of_its_spin_eV": 0.07}, "ground_state": {"method": "r²SCAN", "program": "dft", "energy_above_hull_meV_per_atom": 0, "magnetic_order": "antiferromagnetic"}, "notes_on_the_results": {"notes": ["HSE06 puts the conduction bottom at Γ, so the electrons' masses may differ from these.", "The gap of these bands, 0.23 eV, is well under HSE06's, 1.06, so their edges may be other states than the real ones, or have other shapes.", "The remaining notes are on the crystal's structure and ground state.", "In its magnetic order, a distortion shifts atoms by up to 0.02 Å, which is averaged out in the structure that is given.", "The ground state's band edges weren't searched for again with spin–orbit coupling, so its gap with that may be too wide.", "Without spin–orbit coupling, a narrow gap in r²SCAN of a compound of Sb, Te, Hg or Tl can be too wide as well as too narrow."], "on_the_method": {"known_error": "We have no test on magnets or on bands as narrow as its electrons', whose masses depend strongly on the functional, and whose real carriers often hop as small polarons."}}, "run_times": {"this_property": ["r²SCAN single point with band energies, 6 runs (20 atoms, 128 k-points, spin-polarised): from 2.4 min (bands at 1 k-point) to 7.0 min (bands at 320 k-points) on 16 vCPUs (AMD EPYC), summing to 30 min.", "BoltzTraP2, band interpolation and Boltzmann transport (20 atoms, 28 bands, 495 irreducible k-points): 10 s on 4 vCPUs (AMD EPYC).", "Together these used 8.1 vCPU-hours."]}}